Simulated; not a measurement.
{"formula": "SrNi2Bi2", "space_group": "P2_1/m", "property": "band gap", "method": {"name": "HSE06, without phonons or spin–orbit coupling", "program": "dft", "known_error": "In our tests HSE06 closed several narrow gaps, of up to 0.3 eV, and an optical one of 0.75 eV. A zero can also be false where the real crystal has a lower symmetry."}, "values": {"band_gap_eV": 0.0, "band_gap_with_spin_orbit_eV": null}, "structure": {"cell": {"a": 4.725, "b": 4.624, "c": 10.355, "beta": 91.81}, "sites": [["Sr", "2e", 0.2407, 0.25, 0.2381], ["Ni", "2e", 0.2553, 0.25, 0.6244], ["Ni", "2e", 0.8092, 0.25, 0.0007], ["Bi", "2e", 0.2837, 0.25, 0.8785], ["Bi", "2e", 0.7496, 0.25, 0.5018]], "relaxed_in": "r²SCAN", "starting_structure": "a calculated one from the Alexandria database"}, "ground_state": {"method": "r²SCAN", "program": "dft", "energy_above_hull_meV_per_atom": 113, "band_gap_eV": 0.0, "band_gap_with_spin_orbit_eV": 0.0, "magnetic_order": "none"}, "notes_on_the_results": {"notes": ["HSE06 with spin–orbit coupling wasn't run, since so plain a metal would have no gap with it either."]}, "run_times": {"this_property": ["HSE06 single point with band energies (10 atoms, 64 k-points, bands at 6 k-points): 37 s on 16 vCPUs (AMD EPYC)."]}}